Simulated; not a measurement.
{"formula": "Pt2ZnSi2", "space_group": "C2/m", "property": "plasma frequency and Fermi velocity", "method": {"name": "r²SCAN", "program": "The DFT code and BoltzTraP2 26.3.1", "known_error": "In our tests on 28 metals, its plasma frequencies missed the measured ones by 13% in the median and were mostly too high, most of all in the magnets Fe and FeSn, at 1.7 and 2.6 times the measured."}, "notes": ["BoltzTraP2 interpolated the bands from 709 irreducible k-points. The sums over the Fermi surface are at 300 K, without spin–orbit coupling. The plasma frequency is Drude's, unscreened. All electrons are taken to have one mean free path λ, which isn't calculated. Correlations that make electrons heavier are left out."], "structure": {"cell": {"a": 5.482, "b": 6.839, "c": 4.506, "beta": 108.14}, "sites": [["Pt", "4g", 0, 0.205, 0], ["Zn", "2c", 0, 0, 0.5], ["Si", "4i", 0.386, 0, 0.2263]], "relaxed_in": "r²SCAN", "starting_structure": "a calculated one from the Alexandria database"}, "values": {"plasma_frequency_eV": 4.44, "rms_fermi_velocity_1e5_m_per_s": 6.72, "resistivity_times_mean_free_path_1e-16_ohm_m2": 17.7, "lowest_plasma_frequency_eV": 4.04, "highest_plasma_frequency_eV": 4.76, "resistivity_times_mean_free_path_along_best_axis_1e-16_ohm_m2": 15.5, "resistivity_times_mean_free_path_along_worst_axis_1e-16_ohm_m2": 21.3}, "ground_state": {"method": "r²SCAN", "program": "dft", "energy_above_hull_meV_per_atom": 51, "magnetic_order": "none"}, "notes_on_the_results": {"notes": ["The plasma frequency is 4.76 eV at 3° from [101], 4.50 along b and 4.04 at 9° from [10−1], with a root mean square of 4.44. On their own k-mesh, these sums have 0.27 states per eV and atom at the Fermi level.", "The resistivity times λ is 15.5 × 10⁻¹⁶ Ω m² at 3° from [101], 17.4 along b and 21.3 at 14° from [10−1], with a harmonic mean of 17.7."]}, "run_times": {"this_property": ["r²SCAN single point with band energies, 2 runs (5 atoms, 576 k-points): 17 s (bands at 281 k-points) and 20 s (bands at 320 k-points) on 4 vCPUs (AMD EPYC).", "r²SCAN single point with band energies (5 atoms, 576 k-points, bands at 709 k-points): 9 s on 16 vCPUs (AMD EPYC).", "BoltzTraP2, band interpolation and Boltzmann transport, 2 runs (5 atoms, 4 bands): 11 s (281 irreducible k-points) and 11 s (709 irreducible k-points) on 4 vCPUs (Intel Xeon).", "Together these used 6.3 vCPU-minutes."]}}